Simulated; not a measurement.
{"step": "SiI* + H* → HI* + Si*", "face": "tetragonal WSi₂(112)", "about": "Part of a network of reactions for the thermal atomic layer deposition of WSi2 on itself. The slab was cut from the crystal at rev-vdW-DF2's lattice (a = 3.226, c = 7.858 Å), and is 8.4 Å thick, with its lowest 57% of atoms held and Si outermost. In rev-vdW-DF2 it had the lowest surface energy of 19 endings of 9 low-index faces that aren't polar, each in its smallest cell, at chemical potentials midway between those of the film's equilibria with its two neighbouring solids. In rev-vdW-DF2's tests of this slab with Cl, CO and an adatom, a finer k-mesh than the energies' moved an energy of adsorption by up to 0.005 eV (0.3%), a wider cell (where the site was the same) by 0.04 eV (2.4%), and more held layers by 0.09 eV (5.5%), where the percentages are of those energies' mean size. Its outer atoms shift off their symmetric places, in patterns that lie within 0.02 eV a cell of one another. The film is taken to be this form of the crystal, though it may grow in another, or be amorphous.", "method": "Plane-wave PAW DFT in our DFT code. rev-vdW-DF2 made the structures and vibrations, from starts that learned potentials proposed, and r²SCAN+rVV10, optB88-vdW and RPBE are single points on those structures. optB88-vdW is close kin to rev-vdW-DF2, so their agreement shows little, and RPBE has no dispersion, so it binds large fragments too weakly. A star marks what is adsorbed. Each fragment is alone in its cell on a clean face, where a film that grows is crowded and rough. Energies are electronic, with no zero-point energy unless they say so. The slab is W24Si60, with its lowest 48 atoms held, in a cell of 1.24 nm² by 25 Å, with a dipole correction. Its k-mesh is 2×2 shifted for structures and 3×3 for energies, which are extrapolated from a Gaussian smearing of 0.2 eV. Each energy had a search for lower electronic states. rev-vdW-DF2's also tested for a magnet, and the other methods have spin only where it found one. Wavenumbers are with the slab held still, so by the reduced mass the stretch of a bond to one of its atoms is too low, by up to about half where that atom is much the lighter. Reactants and products are each at their lowest found, and apart, from runs that aren't among those timed here. Atoms count as bonded within 1.22 times the sum of their covalent radii plus 0.1 Å, and hollows of different stacking aren't told apart.", "search": "The learned potential PET-MAD began 36 scans and 80 guesses with the bonds half made, and refined the lowest. Another learned potential climbed from 32 copies of the lowest tops. DFT tried 1 of the lowest paths, and a lower one may exist. Moves between sites and conformers are taken to be faster than the step. One calculator jumped between all these structures, which is the likely cause of any warning on its trajectory's energy.", "known_errors": ["Against 15 barriers of small molecules on Ru, Rh, Ir and NiAl, derived from measurements (three are those of functionals that match molecular beams, one of them RPBE), the mean absolute error was 0.41 eV (46% of the mean size) in rev-vdW-DF2, 0.50 (55%) in r²SCAN+rVV10, 0.35 (39%) in optB88-vdW and 0.16 (18%) in RPBE. On average rev-vdW-DF2 put the 7 from the gas 0.56 eV (77%) too low, the 5 splittings on the surface 0.29 eV (31%) too low and the 3 recombinations 0.28 eV (22%) too high. In rev-vdW-DF2, 29 differences between them of over 0.2 eV (0.87 on average) were 58% off, and 86% had the right sign. So rev-vdW-DF2 missed our pass mark (0.2 eV and 25%, with differences under 50% off and 85% right in sign). RPBE met it. Trends between faces are barely tested. No measured case had a halogen, a precursor or a large ligand, or was on Mo or a silicide.", "A random 162 steps were searched again on PET-MAD alone, about three times as hard and from another seed. In rev-vdW-DF2 its top was over 0.1 eV lower (about 14% of a typical barrier) in 24, and that much higher in 11. Only 10 of the lower ones were converged saddles that lead to the products, and those were at most 0.5 eV lower.", "As a test of the program alone, VASP made r²SCAN+rVV10 single points on the same structures for 1099 steps of smaller fragments without spin. Its barriers differed from our DFT code's by a mean 0.004 eV (0.6% of their mean size), and by at most 0.03."], "outcome": "On the lowest proposed path DFT couldn't converge this step's saddle, so the barrier is only an estimate, which may be too high or too low. The top is no stationary point: DFT relaxed it with its reacting coordinates held where PET-MAD's path was highest, and with springs on any other bond within the adsorbate that was about to part. ", "reaction_energy_eV": {"rev-vdW-DF2": 1.33, "r²SCAN+rVV10": 1.57, "optB88-vdW": 1.43, "RPBE": 1.33, "range": "0.24 eV, 17% of their mean size (0.24 eV without RPBE)", "signs": "agree"}, "in_rev-vdW-DF2": {"apart": {"SiI*": "Si to 2 Si and 1 W", "H*": "H to 1 Si", "HI*": "no bond to the slab", "Si*": "Si to 4 Si and 1 W"}, "at_the_top": {"bonds_to_the_slab_Å": {"Si1–Si(s)": [2.33, 2.34], "Si1–W(s)": [2.78]}, "own_bonds_Å": {"I2–H3": 1.63}, "bader_charge_e": 0.16, "bader_charges_e": {"Si1": 0.16, "I2": 0.03, "H3": -0.04}, "work_function_eV": {"clean": 4.63, "with_it": 4.57}, "d_band_centre_of_the_bonded_atoms_when_clean_eV": -0.31, "largest_move_of_a_slab_atom_Å": 0.52, "wavenumbers_cm-1": "188i 68i 28 48 103 146 262 309 1936", "structure_Å": "Si1 0.00 0.00 1.31; I2 -2.33 -3.69 2.81; H3 -3.06 -4.49 1.59; W(s) 0.09 -1.20 -1.19; Si(s) -0.86 1.29 -0.42; Si(s) 1.98 0.32 0.12"}}, "run_times": ["a search for a fragment's poses with the learned potential PET-MAD (86 atoms): 181 s on 16 vCPUs (AMD EPYC).", "a search for a step's saddles with the learned potential PET-MAD (87 atoms): 3,825 s on 16 vCPUs (Intel Xeon).", "rev-vdW-DF2 search for a saddle and its ends in our DFT code, with the learned potential PET-MAD choosing the steps (87 atoms): 1,658 s on 16 vCPUs (AMD EPYC).", "rev-vdW-DF2 relaxation of a slab in our DFT code (84 atoms): 26 s on 16 vCPUs (AMD EPYC).", "rev-vdW-DF2 single point on a slab in our DFT code, with a search for lower electronic states, 3 runs (84 to 87 atoms): 16 to 216 s each on 16 vCPUs (AMD EPYC).", "r²SCAN+rVV10 single point on a slab in our DFT code, with a search for lower electronic states, 2 runs (84 to 87 atoms): 82 to 96 s each on 16 vCPUs (AMD EPYC).", "optB88-vdW single point on a slab in our DFT code, with a search for lower electronic states, 2 runs (84 to 87 atoms): 29 to 54 s each on 16 vCPUs (AMD EPYC, Intel Xeon).", "RPBE single point on a slab in our DFT code, with a search for lower electronic states, 2 runs (84 to 87 atoms): 19 to 53 s each on 16 vCPUs (AMD EPYC).", "searches for saddles and their ends with a learned potential, and not DFT (87 atoms): 21 s on one shared H100.", "rev-vdW-DF2 force constants of an adsorbate by finite differences in our DFT code (87 atoms): 237 s on 16 vCPUs (AMD EPYC)."]}